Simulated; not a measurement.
{"formula": "Tb2O3", "space_group": "C2/m", "property": "infrared spectrum", "method": {"name": "r²SCAN, from the harmonic vibrations at Γ and the Born charges", "program": "our DFT code", "known_error": "In our tests of r²SCAN on 200 measured infrared and Raman lines of 41 crystals, half of the frequencies were within 1.6% and nine in ten within 7%, soft ones worst, but no intensity was compared with a measurement; none of those tests used our PAW files with 4f in the core."}, "notes": ["By symmetry, the optical modes are 14Ag + 7Bg, seen in Raman spectra alone; and 7Au + 14Bu, seen in infrared spectra alone.", "Only a few kinds of bond are examined in naming a mode's motion, so it may also stretch others.", "The lines are at their harmonic, transverse frequencies. Stability away from Γ wasn't calculated. Intensities are areas, averaged over directions and for a mole of the formula as it's written. A relative one has the largest as 100, and is null where symmetry forbids the line. Brackets give the direction of the field that is absorbed. Only the main shares of the kinetic energy are given.", "The remaining notes are on the crystal's structure and ground state.", "A real form can lie above another if it is made at high pressure or temperature. DFT can also misrank two forms, as r²SCAN puts rutile above anatase, and hcp Co above bcc.", "Tb is calculated as trivalent, with its 4f electrons held in the core, so their moment and levels are left out. Its PAW file is pslibrary's, regenerated with an added f projector that was set by agreement with VASP.", "Tb's filled 4f level can really lie above the anions' bands, and narrow the gap greatly.", "The gap in r²SCAN is usually too narrow, unless a real 4f level lies inside it."], "caution": "Some of these results are doubtful; see the notes after them.", "structure": {"cell": {"a": 13.984, "b": 3.515, "c": 8.656, "beta": 100.03}, "sites": [["Tb", "4i", 0.135, 0, 0.4872], ["Tb", "4i", 0.1906, 0, 0.1374], ["Tb", "4i", 0.4668, 0, 0.1872], ["O", "2a", 0, 0, 0], ["O", "4i", 0.0282, 0, 0.6562], ["O", "4i", 0.2946, 0, 0.3759], ["O", "4i", 0.3251, 0, 0.0294], ["O", "4i", 0.3718, 0, 0.7171]], "relaxed_in": "r²SCAN", "starting_structure": "a measured one from the Crystallography Open Database"}, "values": {"infrared_active_lines": 21, "strongest_line_cm-1": 284, "its_intensity_km_per_mol": 864, "total_intensity_km_per_mol": 4068, "highest_polar_longitudinal_frequency_cm-1": 626, "lines": [{"frequency_cm-1": 69, "symmetry": "Bg", "relative_intensity": null, "raman_active": true, "kinetic_energy": "Tb 94%"}, {"frequency_cm-1": 72, "symmetry": "Bu (⊥ b)", "relative_intensity": 10, "raman_active": false, "kinetic_energy": "Tb 76%, O 24%"}, {"frequency_cm-1": 73, "symmetry": "Au (∥ b)", "relative_intensity": 1, "raman_active": false, "kinetic_energy": "Tb 92%"}, {"frequency_cm-1": 87, "symmetry": "Ag", "relative_intensity": null, "raman_active": true, "kinetic_energy": "Tb 96%"}, {"frequency_cm-1": 100, "symmetry": "Bg", "relative_intensity": null, "raman_active": true, "kinetic_energy": "Tb 97%"}, {"frequency_cm-1": 101, "symmetry": "Au (∥ b)", "relative_intensity": 0, "raman_active": false, "kinetic_energy": "Tb 97%"}, {"frequency_cm-1": 106, "symmetry": "Bu (⊥ b)", "relative_intensity": 2, "raman_active": false, "kinetic_energy": "Tb 94%"}, {"frequency_cm-1": 112, "symmetry": "Ag", "relative_intensity": null, "raman_active": true, "kinetic_energy": "Tb 95%"}, {"frequency_cm-1": 119, "symmetry": "Bg", "relative_intensity": null, "raman_active": true, "kinetic_energy": "Tb 98%"}, {"frequency_cm-1": 125, "symmetry": "Ag", "relative_intensity": null, "raman_active": true, "kinetic_energy": "Tb 91%"}, {"frequency_cm-1": 135, "symmetry": "Bu (⊥ b)", "relative_intensity": 10, "raman_active": false, "kinetic_energy": "Tb 65%, O 35%"}, {"frequency_cm-1": 161, "symmetry": "Ag", "relative_intensity": null, "raman_active": true, "kinetic_energy": "Tb 78%, O 22%"}, {"frequency_cm-1": 177, "symmetry": "Bu (⊥ b)", "relative_intensity": 20, "raman_active": false, "kinetic_energy": "Tb 64%, O 36%"}, {"frequency_cm-1": 179, "symmetry": "Ag", "relative_intensity": null, "raman_active": true, "kinetic_energy": "Tb 94%"}, {"frequency_cm-1": 215, "symmetry": "Bu (⊥ b)", "relative_intensity": 35, "raman_active": false, "kinetic_energy": "Tb 55%, O 45%"}, {"frequency_cm-1": 224, "symmetry": "Ag", "relative_intensity": null, "raman_active": true, "kinetic_energy": "Tb 95%"}, {"frequency_cm-1": 251, "symmetry": "Bu (⊥ b)", "relative_intensity": 28, "raman_active": false, "kinetic_energy": "O 68%, Tb 32%"}, {"frequency_cm-1": 253, "symmetry": "Au (∥ b)", "relative_intensity": 94, "raman_active": false, "kinetic_energy": "O 91%", "motion": "stretches Tb–O"}, {"frequency_cm-1": 268, "symmetry": "Ag", "relative_intensity": null, "raman_active": true, "kinetic_energy": "O 73%, Tb 27%"}, {"frequency_cm-1": 274, "symmetry": "Ag", "relative_intensity": null, "raman_active": true, "kinetic_energy": "O 90%", "motion": "stretches Tb–O"}, {"frequency_cm-1": 284, "symmetry": "Bu (⊥ b)", "relative_intensity": 100, "raman_active": false, "kinetic_energy": "O 88%", "motion": "stretches Tb–O"}, {"frequency_cm-1": 294, "symmetry": "Bu (⊥ b)", "relative_intensity": 0, "raman_active": false, "kinetic_energy": "O 90%", "motion": "stretches Tb–O"}, {"frequency_cm-1": 304, "symmetry": "Au (∥ b)", "relative_intensity": 23, "raman_active": false, "kinetic_energy": "O 97%", "motion": "stretches Tb–O"}, {"frequency_cm-1": 309, "symmetry": "Bg", "relative_intensity": null, "raman_active": true, "kinetic_energy": "O 97%", "motion": "stretches Tb–O"}, {"frequency_cm-1": 366, "symmetry": "Au (∥ b)", "relative_intensity": 6, "raman_active": false, "kinetic_energy": "O 94%", "motion": "stretches Tb–O"}, {"frequency_cm-1": 376, "symmetry": "Bu (⊥ b)", "relative_intensity": 62, "raman_active": false, "kinetic_energy": "O 93%", "motion": "stretches Tb–O"}, {"frequency_cm-1": 392, "symmetry": "Ag", "relative_intensity": null, "raman_active": true, "kinetic_energy": "O 97%", "motion": "stretches Tb–O"}, {"frequency_cm-1": 401, "symmetry": "Bg", "relative_intensity": null, "raman_active": true, "kinetic_energy": "O 97%", "motion": "stretches Tb–O"}, {"frequency_cm-1": 411, "symmetry": "Au (∥ b)", "relative_intensity": 17, "raman_active": false, "kinetic_energy": "O 97%", "motion": "stretches Tb–O"}, {"frequency_cm-1": 421, "symmetry": "Bu (⊥ b)", "relative_intensity": 10, "raman_active": false, "kinetic_energy": "O 98%", "motion": "stretches Tb–O"}, {"frequency_cm-1": 430, "symmetry": "Ag", "relative_intensity": null, "raman_active": true, "kinetic_energy": "O 98%", "motion": "stretches Tb–O"}, {"frequency_cm-1": 434, "symmetry": "Bg", "relative_intensity": null, "raman_active": true, "kinetic_energy": "O 97%", "motion": "stretches Tb–O"}, {"frequency_cm-1": 446, "symmetry": "Bg", "relative_intensity": null, "raman_active": true, "kinetic_energy": "O 98%", "motion": "stretches Tb–O"}, {"frequency_cm-1": 447, "symmetry": "Au (∥ b)", "relative_intensity": 19, "raman_active": false, "kinetic_energy": "O 96%", "motion": "stretches Tb–O"}, {"frequency_cm-1": 463, "symmetry": "Ag", "relative_intensity": null, "raman_active": true, "kinetic_energy": "O 97%", "motion": "stretches Tb–O"}, {"frequency_cm-1": 470, "symmetry": "Bu (⊥ b)", "relative_intensity": 13, "raman_active": false, "kinetic_energy": "O 97%", "motion": "stretches Tb–O"}, {"frequency_cm-1": 502, "symmetry": "Ag", "relative_intensity": null, "raman_active": true, "kinetic_energy": "O 98%", "motion": "stretches Tb–O"}, {"frequency_cm-1": 533, "symmetry": "Bu (⊥ b)", "relative_intensity": 13, "raman_active": false, "kinetic_energy": "O 99%", "motion": "stretches Tb–O"}, {"frequency_cm-1": 564, "symmetry": "Bu (⊥ b)", "relative_intensity": 5, "raman_active": false, "kinetic_energy": "O 99%", "motion": "stretches Tb–O"}, {"frequency_cm-1": 594, "symmetry": "Bu (⊥ b)", "relative_intensity": 1, "raman_active": false, "kinetic_energy": "O 96%", "motion": "stretches Tb–O"}, {"frequency_cm-1": 598, "symmetry": "Ag", "relative_intensity": null, "raman_active": true, "kinetic_energy": "O 96%", "motion": "stretches Tb–O"}, {"frequency_cm-1": 614, "symmetry": "Ag", "relative_intensity": null, "raman_active": true, "kinetic_energy": "O 99%", "motion": "stretches Tb–O"}]}, "ground_state": {"method": "r²SCAN", "program": "our DFT code", "energy_above_hull_meV_per_atom": 23, "magnetic_order_without_4f_moments": "none"}, "notes_on_the_results": {"notes": ["The second strongest line, at 253 cm⁻¹, is 94% as strong as the strongest, so a small error could make them change places.", "The Born charges, as means over directions and each element's atoms, are 3.79 for Tb and −2.53 for O. A line's dipole needn't follow from the mean Born charges, since their principal values run from −2.98 to −2.02 for O.", "The remaining notes are on the crystal's structure and ground state.", "The crystal lies 23 meV per atom above another structure of this formula, a measured one (COD 1537837) in space group Ia-3."]}, "run_times": {"this_property": ["Our DFT code, r²SCAN DFPT Γ-point phonons, permittivity and Born charges with their ground state (15 atoms, 60 k-points, 80-point k-mesh for the field's response in a reduced basis, 192-point k-mesh for the sum of the electric susceptibility): 7.4 min on 16 vCPUs (Intel Xeon)."]}}